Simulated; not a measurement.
{"formula": "BaAlF5", "space_group": "P2_1", "property": "Bader charges", "method": {"name": "r²SCAN, with Bader's analysis of the density", "program": "our DFT code", "known_error": "In our tests on over 100 crystals, our DFT code's and VASP's mean charges of an element differed by 0.01 e in the median, and by about 0.3 e at most, in perchlorates, where our DFT code's match a calculation with all the electrons."}, "notes": ["A Bader charge is not an oxidation state: in a salt it's usually smaller, and in an alloy it also counts how the atoms share the space.", "Our own script averages the atoms' charges, and gives any maximum of the density on a bond between two like atoms of a non-metal or metalloid to those atoms.", "The remaining notes are on the crystal's structure and ground state.", "A real form can lie above another if it is made at high pressure or temperature. DFT can also misrank two forms, as r²SCAN puts rutile above anatase, and hcp Co above bcc.", "The gap of a halide in r²SCAN is typically 25 to 35% too narrow, by our tests."], "structure": {"cell": {"a": 5.257, "b": 9.672, "c": 7.383, "beta": 91.17}, "sites": [["Ba", "2a", 0.0147, 0, 0.387], ["Ba", "2a", 0.4856, 0.3459, 0.1401], ["Al", "2a", 0.017, 0.6308, 0.0758], ["Al", "2a", 0.4745, 0.2356, 0.6311], ["F", "2a", 0.0128, 0.7593, 0.9019], ["F", "2a", 0.0475, 0.5141, 0.2585], ["F", "2a", 0.2, 0.2453, 0.7953], ["F", "2a", 0.2306, 0.5331, 0.9424], ["F", "2a", 0.2496, 0.0497, 0.0307], ["F", "2a", 0.2475, 0.252, 0.448], ["F", "2a", 0.2735, 0.7369, 0.5279], ["F", "2a", 0.2949, 0.7296, 0.1749], ["F", "2a", 0.4407, 0.0555, 0.6376], ["F", "2a", 0.4882, 0.4171, 0.6588]], "relaxed_in": "r²SCAN", "starting_structure": "a measured one from the Crystallography Open Database"}, "values": {"mean_charges_e": {"Ba": 1.77, "Al": 2.64, "F": -0.88}, "mean_basin_volumes_Å3": {"Ba": 23.7, "Al": 3.0, "F": 13.4}}, "ground_state": {"method": "r²SCAN", "program": "our DFT code", "energy_above_hull_meV_per_atom": 9, "magnetic_order": "none"}, "notes_on_the_results": {"notes": ["The remaining notes are on the crystal's structure and ground state.", "The crystal lies 9 meV per atom above another structure of this formula, a measured one (COD 1000129) in space group P2_12_12_1."]}, "run_times": {"this_property": ["Our DFT code, r²SCAN single point with Bader charges (28 atoms, 108 k-points): 19 s on 16 vCPUs (AMD EPYC)."]}}